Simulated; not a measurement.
{"formula": "CsYP2O7", "space_group": "P2_1/c", "property": "refractive index and optical absorption", "method": {"name": "r²SCAN by independent particles, moved to HSE06's gap, without excitons, local fields, phonons or spin–orbit coupling", "program": "dft", "known_error": "In our tests on 54 crystals with direct gaps over 1.2 eV, it missed the refractive index measured below the gap by 3% on average, while Abbe numbers were about a quarter too high, and absorption near the edge was often only half the measured."}, "notes": ["The onsets share the error of HSE06's gap. In our tests on 19 crystals other than halides to which it gave over 6 eV, HSE06 missed the measured gap, mostly an edge of absorption, by 0.65 eV on average, and was usually too narrow.", "The remaining notes are on the crystal's structure and ground state.", "The gap in r²SCAN is typically 20 to 30% too narrow, by our tests."], "structure": {"cell": {"a": 7.927, "b": 10.96, "c": 8.811, "beta": 104.36}, "sites": [["Cs", "4e", 0.1976, 0.1877, 0.0544], ["Y", "4e", 0.2364, 0.5989, 0.2532], ["P", "4e", 0.1305, 0.5977, 0.8214], ["P", "4e", 0.4264, 0.6309, 0.6833], ["O", "4e", 0.0042, 0.5042, 0.728], ["O", "4e", 0.084, 0.7262, 0.7587], ["O", "4e", 0.149, 0.5881, 0.9953], ["O", "4e", 0.319, 0.5633, 0.7938], ["O", "4e", 0.3275, 0.6057, 0.5159], ["O", "4e", 0.395, 0.0716, 0.7722], ["O", "4e", 0.4386, 0.7347, 0.2265]], "relaxed_in": "r²SCAN", "starting_structure": "a calculated one from the Materials Project"}, "values": {"refractive_index_at_long_wavelengths": 1.58, "electronic_permittivity": 2.51, "refractive_index_at_589_nm": 1.6, "refractive_index_at_589_nm_by_polarisation": {"at 22° from a": 1.58, "along b": 1.6, "at 37° from c": 1.6}, "birefringence_at_long_wavelengths": 0.017, "birefringence_at_589_nm": 0.019, "abbe_number": 70, "onset_of_direct_absorption_at_1_per_μm_eV": 7.97, "onset_above_band_gap_eV": 1.03, "onset_of_direct_absorption_at_10_per_μm_eV": 8.19, "direct_absorption_at_589_nm_per_μm": 0, "efficiency_of_an_ideal_solar_cell_0.5_μm_thick_by_direct_absorption_percent": 0.0}, "ground_state": {"method": "r²SCAN", "program": "dft", "energy_above_hull_meV_per_atom": 0, "magnetic_order": "none"}, "notes_on_the_results": {"notes": ["Every transition is moved up by 1.04 eV, which makes the least direct gap 6.97 eV, as in HSE06. The band gap in HSE06 is 6.94 eV, and without phonons nothing is absorbed between the two.", "The transition across r²SCAN's least direct gap, at Γ, is forbidden or nearly so: its Kane energy 2|p|²/m is under 0.01 eV. The first transition at that point whose mean Kane energy is 1 eV or more lies 1.39 eV higher.", "Direct absorption that is under 1 per μm, but can still matter in a thick piece, begins at the least direct gap of 6.97 eV.", "Some polarisation reaches 1 per μm at 7.92 eV, and at 8.02 eV all of them do, a spread of 0.10 eV. The first polarisation lies at 40° from a and the last at 32° from c, 84° apart.", "Up to 14 eV, the mean ε₂, smoothed by 0.1 eV, has peaks of 1.9 at 8.6 eV, 1.9 at 9.1 eV and 2.6 at 10.8 eV."]}, "run_times": {"this_property": ["HSE06 single point with band energies (44 atoms, 8 k-points, bands at 4 k-points): 35 s on 32 vCPUs (AMD EPYC).", "r²SCAN single point with independent-particle optics (44 atoms, 24 k-points, 324 bands, k·p interpolation between the k-points): 67 s on 16 vCPUs (AMD EPYC).", "r²SCAN single point with independent-particle optics (44 atoms, 24 k-points, 1 k-point for the optics, 119 empty bands): 31 s on 16 vCPUs (AMD EPYC).", "Together these used 45 vCPU-minutes."]}}